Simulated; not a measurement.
{"formula": "Y4Ta2Ga3C3", "space_group": "C2/c", "property": "Bader charges", "method": {"name": "r²SCAN, with Bader's analysis of the density", "program": "our DFT code", "known_error": "In our tests on over 100 crystals, our DFT code's and VASP's mean charges of an element differed by 0.01 e in the median, and by about 0.3 e at most, in perchlorates, where our DFT code's match a calculation with all the electrons."}, "notes": ["A Bader charge is not an oxidation state: in a salt it's usually smaller, and in an alloy it also counts how the atoms share the space.", "Our own script averages the atoms' charges, and gives any maximum of the density on a bond between two like atoms of a non-metal or metalloid to those atoms.", "Electrons between the atoms, as in an electride, count as an atom's unless the density has a maximum there.", "The values leave out spin–orbit coupling."], "values": {"mean_charges_e": {"Y": 1.69, "Ta": 1.45, "Ga": -1.14, "C": -2.08}, "mean_basin_volumes_Å3": {"Y": 15.2, "Ta": 15.1, "Ga": 25.7, "C": 16.1}}, "structure": {"cell": {"a": 10.355, "b": 6, "c": 14.399, "beta": 104.64}, "sites": [["Y", "8f", 0.1198, 0.0748, 0.1053], ["Y", "8f", 0.2086, 0.0898, 0.3948], ["Ta", "8f", 0.0635, 0.4111, 0.926], ["Ga", "4e", 0, 0.8312, 0.25], ["Ga", "8f", 0.1234, 0.4611, 0.2477], ["C", "4c", 0.25, 0.25, 0], ["C", "8f", 0.0736, 0.279, 0.4999]], "relaxed_in": "r²SCAN", "starting_structure": "a calculated one from the Open Quantum Materials Database"}, "ground_state": {"method": "r²SCAN", "program": "our DFT code", "energy_above_hull_meV_per_atom": 46, "magnetic_order": "none"}, "run_times": {"this_property": ["Our DFT code, r²SCAN single point with Bader charges (24 atoms, 243 k-points): 43 s on 16 vCPUs (Intel Xeon)."]}}